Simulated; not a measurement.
{"formula": "CuPt(C2H8N2)2(CN)4", "space_group": "P-1", "property": "a calculation that gave no result", "of": {"calculation": "magnetocrystalline anisotropy", "settings": {"functional": "r2SCAN", "self-consistent": false}}, "method": {"name": "magnetocrystalline anisotropy, for the crystal as relaxed in r²SCAN+rVV10", "program": "dft"}, "notes": ["The remaining notes are on the crystal's structure and ground state.", "Without a U, the gap in r²SCAN+rVV10 of a compound with moments on an open d shell can be several times too narrow.", "r²SCAN+rVV10 can choose the wrong magnetic order, or give one to a crystal that really has none."], "caution": "The crystal's structure or ground state is in some doubt; see the notes after the results.", "structure": {"cell": {"a": 6.407, "b": 6.986, "c": 8.009, "alpha": 106.79, "beta": 91.11, "gamma": 106.89}, "sites": [["Cu", "1a", 0, 0, 0], ["Pt", "1h", 0.5, 0.5, 0.5], ["C", "2i", 0.2219, 0.0623, 0.7051], ["C", "2i", 0.2942, 0.2728, 0.8469], ["C", "2i", 0.2699, 0.5836, 0.397], ["C", "2i", 0.3996, 0.2291, 0.3097], ["N", "2i", 0.1125, 0.2801, 0.9563], ["N", "2i", 0.1329, 0.6219, 0.3274], ["N", "2i", 0.1572, 0.8977, 0.7924], ["N", "2i", 0.3399, 0.0749, 0.1917], ["H", "2i", 0.0108, 0.7022, 0.1151], ["H", "2i", 0.0709, 0.7567, 0.705], ["H", "2i", 0.0774, 0.052, 0.6246], ["H", "2i", 0.1581, 0.4028, 0.0695], ["H", "2i", 0.2959, 0.8793, 0.8409], ["H", "2i", 0.3339, 0.4006, 0.7882], ["H", "2i", 0.3511, 0.0418, 0.6211], ["H", "2i", 0.4393, 0.2862, 0.9291]], "relaxed_in": "r²SCAN+rVV10", "starting_structure": "a measured one from the Crystallography Open Database"}, "ground_state": {"method": "r²SCAN+rVV10", "program": "dft", "energy_above_hull_meV_per_atom": 154, "magnetic_order": "ferromagnetic", "kind_of_order_is_decided_in_this_method": false}, "notes_on_the_results": {"notes": ["The anisotropy is not settled, since second variation couldn't be solved, and self-consistent runs alone aren't made for an order of so low a symmetry. The finest k-mesh has 36 points, with a smearing of 0.05 eV.", "The remaining notes are on the crystal's structure and ground state.", "Its volume ends 8% smaller than in the measured structure from which it began. The calculation leaves out thermal and zero-point expansion.", "The magnetic order is undecided, since the lowest states are too close to rank with confidence.", "The gap depends on the order: in r²SCAN+rVV10 and on the same k-points, another state, with opposed spins and no net moment, has a gap that is 0.06 eV wider."]}, "run_times": {"this_calculation": ["r²SCAN single point with force-theorem magnetic anisotropy, stopped by an error (34 atoms, 36 k-points, spin-polarised): 44 s on 16 vCPUs (AMD EPYC).", "r²SCAN single point (34 atoms, 36 k-points, spin-polarised): 24 s on 16 vCPUs (AMD EPYC).", "pymatgen, Ewald sums of magnetic dipoles: 1 s on 4 vCPUs (Intel Xeon).", "Together these used 18 vCPU-minutes."]}}